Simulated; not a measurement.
{"step": "CH3O* → HCHO* + H*", "face": "Rh(100)", "about": "Part of a network of reactions for the thermal atomic layer deposition of Rh on itself. The slab was cut from the crystal at rev-vdW-DF2's lattice (a = 3.811 Å), and is 7.6 Å thick, with its lowest 60% of atoms held. In rev-vdW-DF2 its surface energy is 14% above that of the lowest face that was tried, (111). In rev-vdW-DF2's tests of this slab with Cl, CO and an adatom, a finer k-mesh than the energies' moved an energy of adsorption by up to 0.01 eV (0.6%), a wider cell (where the site was the same) by 0.007 eV (0.4%), and more held layers by 0.02 eV (1.1%), where the percentages are of those energies' mean size.", "method": "Plane-wave PAW DFT in our DFT code. rev-vdW-DF2 made the structures and vibrations, from starts that learned potentials proposed, and r²SCAN+rVV10, optB88-vdW and RPBE are single points on those structures. optB88-vdW is close kin to rev-vdW-DF2, so their agreement shows little, and RPBE has no dispersion, so it binds large fragments too weakly. A star marks what is adsorbed. Each fragment is alone in its cell on a clean face, where a film that grows is crowded and rough. Energies are electronic, with no zero-point energy unless they say so. The slab is Rh80, with its lowest 48 atoms held, in a cell of 1.16 nm² by 25 Å, with a dipole correction. Its k-mesh is 2×2 shifted for structures and 3×3 for energies, which are extrapolated from a Gaussian smearing of 0.2 eV. Each energy had a search for lower electronic states. rev-vdW-DF2's also tested for a magnet, and the other methods have spin only where it found one. Wavenumbers are with the slab held still, so by the reduced mass the stretch of a bond to one of its atoms is too low, by up to about half where that atom is much the lighter. Reactants and products are each at their lowest found, and apart, from runs that aren't among those timed here. Atoms count as bonded within 1.22 times the sum of their covalent radii plus 0.1 Å, and hollows of different stacking aren't told apart.", "search": "The learned potential PET-MAD began 18 scans and 40 guesses with the bonds half made, and refined the lowest, which it also tried at 24 other places. Another learned potential climbed from 32 copies of the lowest tops. DFT tried 3 of the lowest paths, and a lower one may exist. Moves between sites and conformers are taken to be faster than the step. One calculator jumped between all these structures, which is the likely cause of any warning on its trajectory's energy.", "known_errors": ["Against 15 barriers of small molecules on Ru, Rh, Ir and NiAl, derived from measurements (three are those of functionals that match molecular beams, one of them RPBE), the mean absolute error was 0.41 eV (46% of the mean size) in rev-vdW-DF2, 0.50 (55%) in r²SCAN+rVV10, 0.35 (39%) in optB88-vdW and 0.16 (18%) in RPBE. On average rev-vdW-DF2 put the 7 from the gas 0.56 eV (77%) too low, the 5 splittings on the surface 0.29 eV (31%) too low and the 3 recombinations 0.28 eV (22%) too high. In rev-vdW-DF2, 29 differences between them of over 0.2 eV (0.87 on average) were 58% off, and 86% had the right sign. So rev-vdW-DF2 missed our pass mark (0.2 eV and 25%, with differences under 50% off and 85% right in sign). RPBE met it. Trends between faces are barely tested. No measured case had a halogen, a precursor or a large ligand, or was on Mo or a silicide.", "A random 162 steps were searched again on PET-MAD alone, about three times as hard and from another seed. In rev-vdW-DF2 its top was over 0.1 eV lower (about 14% of a typical barrier) in 24, and that much higher in 11. Only 10 of the lower ones were converged saddles that lead to the products, and those were at most 0.5 eV lower.", "As a test of the program alone, VASP made r²SCAN+rVV10 single points on the same structures for 1099 steps of smaller fragments without spin. Its barriers differed from our DFT code's by a mean 0.004 eV (0.6% of their mean size), and by at most 0.03."], "outcome": "The top is a saddle that was converged on DFT's forces, with a negative curvature along its mode. DFT relaxations from its two sides gave the structures before and after it. Those could stop at 0.05 eV/Å, so either may be a shelf and no true minimum.", "top_above_the_reactants_eV": {"rev-vdW-DF2": 0.51, "r²SCAN+rVV10": 0.47, "optB88-vdW": 0.6, "RPBE": 0.67, "range": "0.20 eV, 36% of their mean size (0.13 eV without RPBE)"}, "reaction_energy_eV": {"rev-vdW-DF2": -0.36, "r²SCAN+rVV10": -0.49, "optB88-vdW": -0.22, "RPBE": -0.09, "range": "0.40 eV, 138% of their mean size (0.27 eV without RPBE)", "signs": "agree"}, "rates": {"about": "By transition-state theory, at kT/h over the highest in free energy of the top and the two sides, with no tunnelling, diffusion or count of equivalent paths. Where two fragments meet, a constant is per site, and is to be multiplied by both coverages. The adsorbate's atoms vibrate harmonically on a rigid slab, with imaginary modes and those under 50 cm⁻¹ raised to that, which understates the entropy of what is loosely bound.", "°C": [200, 300, 400], "forward": {"rev-vdW-DF2_zero_point_change_to_the_top_eV": -0.16, "rev-vdW-DF2_prefactor_over_the_top_at_300_°C_per_s": "1.9e+12", "log10_rate_constant_per_s": {"rev-vdW-DF2": [8.5, 9.2, 9.7], "r²SCAN+rVV10": [8.9, 9.5, 10.0], "optB88-vdW": [7.6, 8.4, 9.1], "RPBE": [6.8, 7.8, 8.5], "range": [2.1, 1.7, 1.5], "range_without_RPBE": [1.3, 1.1, 0.9]}}, "backward": {"rev-vdW-DF2_zero_point_change_to_the_top_eV": 0.04, "rev-vdW-DF2_prefactor_over_the_top_at_300_°C_per_s": "1.4e+13", "log10_rate_constant_per_s": {"rev-vdW-DF2": [3.4, 5.1, 6.3], "r²SCAN+rVV10": [2.4, 4.3, 5.7], "optB88-vdW": [3.9, 5.5, 6.7], "RPBE": [4.5, 6.1, 7.1], "range": [2.1, 1.8, 1.4], "range_without_RPBE": [1.5, 1.2, 1.0]}}}, "in_rev-vdW-DF2": {"apart": {"CH3O*": "O to 2 Rh", "HCHO*": "C to 2 Rh; H to 1 Rh; O to 2 Rh", "H*": "H to 2 Rh"}, "along_the_path": {"before": {"eV_against_the_top_on_the_structures_mesh": -0.5, "parting_C1–H3_Å": 1.11, "bonded": "O to 2 Rh"}, "top": {"eV_against_the_top_on_the_structures_mesh": 0.0, "parting_C1–H3_Å": 1.6, "bonded": "C to 1 Rh; H to 2 Rh; O to 2 Rh"}, "after": {"eV_against_the_top_on_the_structures_mesh": -0.87, "parting_C1–H3_Å": 3.44, "bonded": "C to 2 Rh; H to 2 Rh; H to 1 Rh; O to 2 Rh"}}, "at_the_top": {"bonds_to_the_slab_Å": {"C1–Rh(s)": [2.4], "H3–Rh(s)": [1.71, 1.87], "O5–Rh(s)": [2.07, 2.2]}, "own_bonds_Å": {"C1–H2": 1.1, "C1–H4": 1.1, "C1–O5": 1.35}, "bader_charge_e": -0.41, "bader_charges_e": {"C1": 0.51, "H2": 0.07, "H3": -0.07, "H4": 0.07, "O5": -0.99}, "work_function_eV": {"clean": 5.37, "with_it": 5.04}, "d_band_centre_of_the_bonded_atoms_when_clean_eV": -1.69, "largest_move_of_a_slab_atom_Å": 0.12, "wavenumbers_cm-1": "716i 134 162 258 323 418 634 758 1004 1134 1155 1407 1499 2918 2989", "structure_Å": "C1 0.00 0.00 2.08; H2 -1.01 0.11 2.50; H3 0.45 1.24 1.18; H4 0.77 0.42 2.75; O5 0.30 -1.24 1.63; Rh(s) -0.88 1.06 0.11; Rh(s) 1.87 1.11 -0.02; Rh(s) 1.83 -1.60 0.09; Rh(s) -0.96 -1.66 0.04"}}, "run_times": ["a search for a fragment's poses with the learned potential PET-MAD (85 atoms): 153 s on 16 vCPUs (Intel Xeon).", "a search for a step's saddles with the learned potential PET-MAD (85 atoms): 697 s on 16 vCPUs (AMD EPYC).", "rev-vdW-DF2 search for a saddle and its ends in our DFT code, with the learned potential PET-MAD choosing the steps (85 atoms): 2,974 s on 16 vCPUs (Intel Xeon).", "rev-vdW-DF2 relaxation of a slab in our DFT code (80 atoms): 67 s on 16 vCPUs (Intel Xeon).", "rev-vdW-DF2 single point on a slab in our DFT code, with a search for lower electronic states, 3 runs (80 to 85 atoms): 36 to 509 s each on 16 vCPUs (AMD EPYC, Intel Xeon).", "r²SCAN+rVV10 single point on a slab in our DFT code, with a search for lower electronic states, 2 runs (80 to 85 atoms): 157 to 213 s each on 16 vCPUs (AMD EPYC).", "optB88-vdW single point on a slab in our DFT code, with a search for lower electronic states, 2 runs (80 to 85 atoms): 129 to 148 s each on 16 vCPUs (Intel Xeon).", "RPBE single point on a slab in our DFT code, with a search for lower electronic states, 2 runs (80 to 85 atoms): 153 to 336 s each on 16 vCPUs (Intel Xeon).", "searches for saddles and their ends with a learned potential, and not DFT (85 atoms): 6 s on one shared H100.", "rev-vdW-DF2 force constants of an adsorbate by finite differences in our DFT code (85 atoms): 971 s on 16 vCPUs (Intel Xeon)."]}